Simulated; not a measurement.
{"formula": "Sc2Se3", "space_group": "C2/c", "property": "effective masses", "method": {"name": "r²SCAN without spin–orbit coupling or phonons, as the bare bands' conductivity masses, averaged over each edge's carriers at 300 K", "program": "The DFT code and BoltzTraP2 26.3.1", "known_error": "In our tests against HSE06 with spin–orbit coupling, r²SCAN's mean masses were 8% off for the electrons of 12 semiconductors and 13% off for the holes of nine, which were mostly too light."}, "notes": ["A carrier's mass is the harmonic mean over directions.", "The distance to the next band is the least at one k-point, among the states within 0.1 eV of the edge.", "Coordinates of k are in the reciprocal axes of the conventional cell."], "caution": "The crystal's structure or ground state is in some doubt; see the notes after the results.", "structure": {"cell": {"a": 6.744, "b": 11.489, "c": 6.634, "beta": 109.78}, "sites": [["Sc", "4e", 0, 0.2464, 0.25], ["Sc", "4e", 0, 0.5876, 0.25], ["Se", "4c", 0.25, 0.25, 0], ["Se", "8f", 0.2371, 0.4135, 0.5006]], "relaxed_in": "r²SCAN", "starting_structure": "a calculated one from the Alexandria database"}, "values": {"electron_mass_mₑ": 0.43, "electron_masses_by_direction_mₑ": {"at 2° from [101]": 0.29, "along b": 0.34, "along [10−1]": 2.0}, "electron_density_of_states_mass_mₑ": 0.59, "effective_density_of_conduction_states_at_300_K_per_cm3": 1.1e+19, "conduction_bottom_at": "zone-boundary point k = (0, 1, 0)", "distance_to_the_next_conduction_band_eV": 0.91, "hole_mass_mₑ": 0.42, "hole_masses_by_direction_mₑ": {"at 3° from c": 0.24, "along b": 0.57, "at 3° from the normal to the bc plane": 0.8}, "hole_density_of_states_mass_mₑ": 0.45, "effective_density_of_valence_states_at_300_K_per_cm3": 7.7e+18, "valence_top_at": "Γ", "distance_to_the_next_valence_band_eV": 0.03}, "ground_state": {"method": "r²SCAN", "program": "dft", "energy_above_hull_meV_per_atom": 35, "magnetic_order": "none"}, "notes_on_the_results": {"notes": ["The remaining notes are on the crystal's structure and ground state.", "The crystal lies 35 meV per atom above another structure of this formula, one from the Materials Project in space group Fddd.", "At its size, the gap in r²SCAN is typically 20 to 40% too narrow, by our tests, and can be under half the real one."]}, "run_times": {"this_property": ["r²SCAN single point with band energies, 5 runs (10 atoms, 96 k-points): from 10 s (bands at 77 k-points) to 23 s (bands at 320 k-points) on 16 vCPUs (AMD EPYC), summing to 85 s.", "BoltzTraP2, band interpolation and Boltzmann transport (10 atoms, 5 bands, 590 irreducible k-points): 6 s on 4 vCPUs (Intel Xeon).", "Together these used 23 vCPU-minutes."]}}